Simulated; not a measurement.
{"material": "amorphous Hf₅₁Si₂₄Y₁₉La₆ oxide", "nominal_atomic_percent": {"Hf": 17.74, "La": 2.09, "O": 65.22, "Si": 8.35, "Y": 6.61}, "how_its_cells_were_made": "The learned potential PET-MAD-S 1.6 cooled 6 melts of about 100 atoms (starting temperature 4100 to 4500 K) at 90 to 98 K/ps, with its pressure corrected to DFT's, to 45% of their starting temperature, and then to 300 K in a few ps. VASP, in r²SCAN+rVV10 without spin, then relaxed each glass's atoms and volume at 0 K. Springs kept the hot anions from pairing. So fast a quench leaves more disorder than a real glass has, and the composition may really crystallise or unmix.", "cell": "Number 4 of 6. One cell's values scatter about the glass's.", "atoms_in_the_cell": {"Hf": 18, "La": 2, "O": 64, "Si": 8, "Y": 6}, "structure": {"method": "A learned potential's quench, last relaxed in r²SCAN+rVV10 by our DFT code.", "cubic_cell_side_angstrom": 10.744, "positions_angstrom": {"Hf": [[8.64, 9.92, 5.99], [1.77, 9.58, 7.29], [6.2, 6.78, 9.22], [4.13, 4.06, 2.87], [0.21, 4.43, 2.78], [8.62, 4.8, 7.29], [9.08, 8.16, 8.95], [0.02, 0.22, 10.46], [0.11, 7.19, 5.99], [5.92, 5.64, 5.64], [3.08, 7.83, 4.63], [6.04, 8.79, 0.8], [5.46, 9.1, 7.35], [8.49, 6.76, 3.69], [8.95, 1.31, 2.78], [6.07, 1.85, 1.41], [3.08, 6.85, 1.54], [5.8, 3.74, 8.89]], "La": [[2.43, 1.56, 4.69], [7.6, 0.82, 8.94]], "O": [[0.57, 3.27, 4.46], [9.82, 7.69, 2.17], [10.03, 3.37, 6.91], [1.64, 7.53, 7.45], [4.26, 2.74, 8.05], [3.87, 5.97, 5.97], [6.9, 5.05, 10.43], [5.91, 2.26, 10.17], [9.78, 5.26, 1.03], [2.76, 0.83, 7.08], [8.01, 5.56, 5.52], [6.48, 4.12, 6.93], [7.01, 8.87, 2.62], [3.87, 8.82, 0.76], [8.04, 6.4, 8.48], [5.88, 3.98, 1.72], [2.18, 8.11, 2.84], [1.93, 0.16, 3.08], [1.65, 9.76, 0.25], [5.37, 6.72, 0.9], [1.33, 8.89, 5.23], [3.04, 3.85, 4.57], [1.59, 4.11, 9.85], [0.39, 1.3, 6.06], [9.78, 3.01, 2.13], [6.43, 7.18, 4.4], [10.23, 6.01, 7.39], [4.75, 1.57, 5.68], [4.68, 5.42, 8.98], [5.36, 0.33, 7.92], [2.05, 4.26, 6.98], [2.5, 7.22, 10.26], [5.65, 4.15, 4.32], [1.84, 3.48, 2.03], [7.51, 5.87, 2.21], [3.83, 6.09, 3.22], [10.42, 7.42, 10.28], [3.53, 4.65, 0.82], [8.91, 2.48, 4.63], [3.75, 9.0, 6.24], [9.29, 8.14, 4.95], [6.63, 9.56, 5.33], [9.19, 10.03, 9.8], [1.66, 6.16, 5.01], [8.0, 0.96, 6.66], [3.1, 9.39, 8.8], [5.86, 7.12, 7.21], [6.96, 1.41, 3.21], [10.16, 8.94, 7.23], [10.11, 5.73, 4.06], [7.59, 9.24, 7.77], [5.54, 10.73, 0.9], [0.85, 0.1, 8.6], [8.02, 1.65, 0.84], [2.55, 1.93, 0.07], [9.4, 10.63, 4.22], [7.54, 8.01, 10.46], [7.95, 3.39, 8.76], [5.42, 8.6, 9.36], [1.16, 6.13, 1.58], [10.22, 0.14, 1.68], [10.3, 2.06, 9.82], [4.24, 2.02, 2.51], [4.57, 8.91, 3.65]], "Si": [[10.45, 6.73, 0.99], [4.3, 1.36, 7.22], [2.35, 3.52, 0.44], [10.27, 2.57, 5.51], [2.6, 4.97, 5.64], [6.13, 8.75, 3.99], [6.41, 5.43, 1.18], [2.77, 8.82, 10.24]], "Y": [[6.73, 2.33, 5.19], [3.23, 0.28, 1.44], [8.96, 3.52, 0.05], [2.45, 5.78, 8.6], [1.12, 2.31, 8.17], [0.28, 9.41, 3.16]]}}, "density": {"method": "The volume that VASP's r²SCAN+rVV10 gave after the learned potential's quench.", "known_error": "It was 4% from the measured density (root mean square) in 45 oxide glasses and dense films.", "g_per_cm3": 7.06}, "thermal_conductivity": {"method": "Calculated by the harmonic theory of Allen and Feldman, in r²SCAN+rVV10 without spin, by our plane-wave PAW DFT code. That relaxed the cell's atoms again at its volume, to 0.003 eV/Å, and found its force constants by perturbation theory, at 500 eV and Γ. They were interpolated to 4×4×4 wavevectors, with the long-ranged forces of the Born charges. A mode's diffusivity sums its couplings to the others by the heat flux, and we gave that sum's delta function a Gaussian's standard deviation of 1.2 meV, which is four spacings of the lower half of the modes. The modes have Bose–Einstein statistics, and the structure is frozen at every temperature. Anharmonicity, the long free paths of sound waves, any electrons' heat and a film's interfaces are left out.", "known_error": "It usually reads low, and it failed its check on films. For about 55 bulk oxide glasses at room temperature, it gave a median 0.8 of the measured value, and 0.65 to 1.1 for eight in ten. About a quarter of those were measured as diffusivities, which we multiplied by our own heat capacities. For 19 oxide and nitride films the median was 0.8 too, but that range was 0.5 to 1.6, and it predicted the changes between one laboratory's films no better than assuming none. In–Zn and In–Ga–Zn oxides read 0.45 to 0.75, and no oxide of Hf or Zr could be checked. Other temperatures are nearly unchecked, and the cold values can be much lower still, as Si₃N₄'s was at 100 K.", "at_300_k_w_per_m_k": 0.768, "along_x_y_and_z_at_300_k_w_per_m_k": [0.76, 0.774, 0.77], "by_temperature_w_per_m_k": {"100 K": 0.393, "150 K": 0.535, "200 K": 0.639, "250 K": 0.714, "300 K": 0.768, "400 K": 0.836, "500 K": 0.875, "600 K": 0.899}}, "dielectric_response": {"method": "Perturbation theory in r²SCAN+rVV10 by our DFT code, on a shifted 2×2×2 mesh, with the ions' part from the harmonic modes at Γ. One soft mode can dominate that part in a cell.", "known_error": "These weren't themselves checked against measurements. In 356 oxide cells both constants were a median 2% above those of a method in VASP, whose static constant erred by about 25% against measured oxides. That one was 1.6 to 1.8 times too high for five of nine films with much La or Zr, and only 0.4 to 0.6 of the four highest measured constants, those of Nb₂O₅, SrTa₂O₆, LaLuO₃ and a bismuth borate.", "electronic_dielectric_constant": 3.86, "static_dielectric_constant": 17.0, "mean_born_charges_e": {"Hf": 4.89, "La": 4.1, "O": -2.3, "Si": 3.4, "Y": 3.95}}, "run_times": ["r²SCAN+rVV10 relaxation, perturbation theory with a field and Allen–Feldman sums in our DFT code (98 atoms): 745 s on 16 vCPUs (AMD EPYC)."]}